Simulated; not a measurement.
{"formula": "Fr4Ca3H10", "space_group": "I4/mmm", "property": "electric field gradients and quadrupole couplings", "method": {"name": "r²SCAN", "program": "dft", "known_error": "In our tests on 74 crystals, 83 quadrupole couplings of various elements lay typically 10% from the measured ones, and within 25% four times in five, though small ones can be far off."}, "notes": ["The gradients are for atoms at rest. Vzz is the tensor's principal value of largest size. A coupling is the size of eQVzz/h, for the isotope's tabulated quadrupole moment Q (Stone, IAEA, INDC(NDS)-0833, 2021). A site's number counts its element's sites in the structure's order.", "We haven't compared a gradient at Fr1 and Fr2 with measurement, so the known error doesn't cover it.", "Our tests had no ²H.", "The values leave out spin–orbit coupling.", "The remaining notes are on the crystal's structure and ground state.", "Nearly all the compounds of Fr from which the hull is built are copies of like elements' compounds, so a missing competing phase is likelier than usual.", "The gap in r²SCAN is typically 20 to 30% too narrow, by our tests."], "structure": {"cell": {"a": 4.639, "c": 34.432}, "sites": [["Fr", "4e", 0, 0, 0.2962], ["Fr", "4e", 0, 0, 0.4324], ["Ca", "2a", 0, 0, 0], ["Ca", "4e", 0, 0, 0.1352], ["H", "4c", 0, 0.5, 0], ["H", "4e", 0, 0, 0.0674], ["H", "4e", 0, 0, 0.2015], ["H", "8g", 0, 0.5, 0.1358]], "relaxed_in": "r²SCAN", "starting_structure": "a guess, made by putting other elements into another crystal's structure, with its cell estimated from like compounds, by learned potentials and a fit to DFT's volumes"}, "values": {"sites": {"Fr1": {"Vzz_1e21_V_per_m2": 0.9, "asymmetry": 0.0}, "Fr2": {"Vzz_1e21_V_per_m2": -0.094, "asymmetry": 0.0}, "Ca1": {"Vzz_1e21_V_per_m2": 0.0}, "Ca2": {"Vzz_1e21_V_per_m2": -0.62, "asymmetry": 0.0, "Vzz_axis": "along c (towards a neighbouring H)", "isotope": "43Ca", "quadrupole_coupling_size_MHz": 0.614, "highest_NQR_line_MHz": 0.132}, "H1": {"Vzz_1e21_V_per_m2": 0.35, "asymmetry": 0.0, "isotope": "2H", "quadrupole_coupling_size_MHz": 0.024, "highest_NQR_line_MHz": 0.018}, "H2": {"Vzz_1e21_V_per_m2": 0.34, "asymmetry": 0.0, "isotope": "2H", "quadrupole_coupling_size_MHz": 0.023, "highest_NQR_line_MHz": 0.017}, "H3": {"Vzz_1e21_V_per_m2": 0.185, "asymmetry": 0.0, "isotope": "2H", "quadrupole_coupling_size_MHz": 0.013, "highest_NQR_line_MHz": 0.01}, "H4": {"Vzz_1e21_V_per_m2": 0.35, "asymmetry": 0.0, "isotope": "2H", "quadrupole_coupling_size_MHz": 0.024, "highest_NQR_line_MHz": 0.018}}}, "ground_state": {"method": "r²SCAN", "program": "dft", "energy_above_hull_meV_per_atom": 7, "magnetic_order": "none"}, "notes_on_the_results": {"notes": ["At Ca1, Vzz is under 0.005 in size, and is counted as zero."]}, "run_times": {"this_property": ["r²SCAN single point with electric field gradients (17 atoms, 128 k-points): 15 s on 4 vCPUs (Intel Xeon)."]}}